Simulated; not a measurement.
{"formula": "Ba3MgNb2O9", "space_group": "P-3m1", "property": "point defect", "of": {"defect": "N on O's site", "site": ["O", "3e", 0.5, 0, 0]}, "method": {"name": "DD-RSH-CAM supercell at one k-point, with the atoms held where r²SCAN left them after a search in PBEsol, and corrected for its size", "program": "VASP 6.6.1, with our DFT code for the band gap and the permittivities, and pydefect 0.10.1 for the correction", "known_error": "Four deep acceptors' levels were 0.4 to 1.2 eV deeper than measured."}, "notes": ["Only the nearest neighbours are listed, so longer bonds may be left out.", "The remaining notes are on the crystal's structure and ground state.", "In a wide-gap oxide of Ti, V, Nb, Ta, Mo or W, the gap in r²SCAN is typically 0 to 15% below the measured edge of absorption, by our tests."], "caution": "Some of these results are doubtful; see the notes after them.", "structure": {"cell": {"a": 5.785, "c": 7.1}, "sites": [["Ba", "1a", 0, 0, 0], ["Ba", "2d", "1/3", "2/3", 0.3331], ["Mg", "1b", 0, 0, 0.5], ["Nb", "2d", "1/3", "2/3", 0.8212], ["O", "3e", 0.5, 0, 0], ["O", "6i", 0.1718, 0.8282, 0.6745]], "relaxed_in": "r²SCAN", "starting_structure": "a measured one from the Crystallography Open Database"}, "values": {"host_band_gap_eV": 5.38, "stable_charges": null, "transition_levels": [{"charges": "+3/+2", "above_valence_band_eV": 0.82, "below_conduction_band_eV": 4.56}, {"charges": "+2/0", "above_valence_band_eV": null, "below_conduction_band_eV": null}, {"charges": "0/-1", "above_valence_band_eV": 2.61, "below_conduction_band_eV": 2.77}]}, "ground_state": {"method": "r²SCAN", "program": "our DFT code", "energy_above_hull_meV_per_atom": 0, "magnetic_order": "none"}, "notes_on_the_results": {"notes": ["Charges from +3 to −1 were calculated, in a supercell of 90 atoms whose images lie 10.0 Å apart. There, at one mean-value k-point, away from Γ, VASP relaxed 16 defect structures with PBEsol, and then, with r²SCAN, the best at each charge that the defect held. A relaxation stops, often at its first step in the second functional, once it is predicted to gain under 4 meV more in the first or 8 meV in the second, and that gain is counted. One that runs out of steps may have up to 50 meV left. The size correction (after Kumagai and Oba) uses a static permittivity of 27 to 45 by axis. Of two sites it is on the one that is lowest at a charge of −1, by 0.11 eV in PBEsol. Its other charges were started only there, and on another site its levels may differ.", "VASP then ran DD-RSH-CAM on five of the defect's structures and on the perfect cell, with the atoms held. Those are the states that were stable in r²SCAN or might become so, and the hybrid hasn't tested any other charge. The valence-band top is the perfect cell's highest level, moved by r²SCAN's step from its k-point to the true top, and the gap of 5.4 eV is DD-RSH-CAM's by our DFT code. DD-RSH-CAM's share of exact exchange falls from 100% at short range to 22% at long range, which is the inverse of the crystal's electronic permittivity, and is half way between at 0.3 Å. Where a band edge is made of d levels whose shell isn't full, DD-RSH-CAM's gap can be far too wide: by 1 to 3 eV in the monoxides from MnO to NiO (Liu et al., 2020, J. Phys.: Condens. Matter 32, 015502). In our tests it is 0.7 eV too wide in TiO₂, whose shell is empty, and in LiCoO₂, whose cobalt has no moment, it is 6.5 eV where HSE06 gives 4.2.", "The study in r²SCAN has these doubts. The closed shell at a charge of +1 came out unstable beside a stable open one, from whose structure it wasn't started. So a lower form or spin of it may have been missed, and its energy and levels aren't settled. The hybrid ran only on its structures, so a level beside a charge of +1 isn't settled here either.", "As the Fermi level rises through the gap, the defect's charge seems to go from +3 to +2, then 0, then −1. (+3/+2) lies 0.82 eV above the valence-band top and 4.56 eV below the conduction-band bottom. (+2/0) isn't settled, and came out 2.41 eV above the valence-band top and 2.97 eV below the conduction-band bottom. It takes more than one electron at once (negative U), and there the charge +1 lies 0.39 eV higher. (0/−1) lies 2.61 eV above the valence-band top and 2.77 eV below the conduction-band bottom.", "Counting from the valence-band top, the study from r²SCAN's energies, in HSE06's gap of 4.3 eV, has (+3/+2) at 0.46 eV; (+2/0) at 1.46 eV; (0/−1) at 1.78 eV. That puts (+3/+2) 3.81 eV, (+2/0) 2.81 eV and (0/−1) 2.50 eV below HSE06's conduction-band bottom. Not all of that study's levels are settled.", "At a charge of −1, it has 2 Nb at 2.02 Å and 4 Ba at 2.90 Å, where O had 2 Nb at 2.10 Å and 4 Ba at 2.89 Å. At a charge of 0, with one unpaired electron and 60% of the atoms' spin on one N, it has 2 Nb at 2.12 Å and 4 Ba at 2.92 Å, where O had 2 Nb at 2.10 Å and 4 Ba at 2.89 Å. At a charge of +2, with one unpaired electron and 58% of the atoms' spin on one N, it has 1 O at 1.36 Å, 2 Nb at 2.21 to 2.25 Å and 4 Ba at 3.00 to 3.05 Å, where O had 2 Nb at 2.10 Å and 4 Ba at 2.89 Å, and one O atom has moved 1.5 Å towards the defect's site. At a charge of +3, it has 1 O at 1.28 Å, 2 Nb at 2.27 Å and 3 Ba at 3.03 to 3.06 Å, where O had 2 Nb at 2.10 Å and 4 Ba at 2.89 Å (of which 1 Ba is now 3.13 Å away), and one O atom has moved 1.6 Å towards the defect's site.", "At a charge of +3, DD-RSH-CAM leaves a force of 3.1 eV/Å, net of any in the perfect cell, on an atom, so that state might gain up to some tenths of an eV by relaxing.", "In the study in r²SCAN, the last hole at a charge of +3 is bound hardly more deeply, if at all, than one that traps itself in the perfect crystal, which gains 0.48 eV with its self-interaction avoided. So it may belong or pass to the host, and that charge may not be stable."]}, "run_times": {"this_property": ["Our DFT code, r²SCAN DFPT permittivity and Born charges with their ground state (15 atoms, 4×4×4 k-mesh, further k-points of its own for the field's response): 16 s on 16 vCPUs (AMD EPYC).", "Our DFT code, RPA@r²SCAN dielectric matrix at one q-point with its ground state (15 atoms, 9 k-points, 859 empty bands, 150 eV screening cutoff): 18 s on 16 vCPUs (AMD EPYC).", "Our DFT code, DD-RSH-CAM single point (15 atoms, 36 k-points): 30 s on 16 vCPUs (AMD EPYC).", "Our DFT code, DD-RSH-CAM's screened stand-in single point with band energies (15 atoms, 36 k-points, bands at 2 k-points): 38 s on 16 vCPUs (AMD EPYC).", "Our DFT code, r²SCAN single point (15 atoms, 4×4×4 k-mesh): 8 s on 4 vCPUs (AMD EPYC).", "Our DFT code, HSE06 single point with band energies (15 atoms, 36 k-points, bands at 2 k-points): 39 s on 16 vCPUs (AMD EPYC).", "Our DFT code, r²SCAN single point with band energies (15 atoms, 100 k-points, bands at 4 k-points): 9 s on 4 vCPUs (AMD EPYC).", "Our DFT code, r²SCAN DFPT Γ-point phonons, permittivity and Born charges with their ground state (15 atoms, 4×4×4 k-mesh, further k-points of its own for the field's response): 44 s on 16 vCPUs (Intel Xeon).", "pydefect, finite-size charge corrections, 21 runs: 2 to 3 s each on 4 vCPUs, summing to 47 s.", "Its runs, timed or not, include those on the perfect crystal, and the semilocal search for the defect's structures."]}}